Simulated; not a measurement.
{"reaction": "GeH3(NH2) → GeH3 + NH2", "what": "Loss of NH2 from aminogermane as a radical, in the gas", "ligands": {"NH2": "amido"}, "about": "Each species is calculated as one uncharged molecule in vacuum, in its lowest form found, whatever its form in a real solid, liquid or vapour. Molecules are chosen to fill series, and some have never been made.", "series": ["Loss of NH2 from MH3(NH2) as a radical, in the gas", "Loss of X from GeH3X as a radical, in the gas", "Loss of NH2 from Ge(NH2)Z3 as a radical, in the gas"], "method": {"program": "The DFT code, in Gaussian basis sets, with all electrons and scalar relativity (X2C).", "structures": "Shapes, conformers and spins were searched with the learned potential OrbMol-v2. The lowest few of each spin were then relaxed in PBE0-D3(BJ), which also gave the harmonic vibrations. That used x2c-TZVPPall on C and H, and the energies' basis on other atoms.", "energies": "Single points on those structures, each with a search for lower electronic states, in x2c-TZVPPall (quadruple zeta from K on) with added diffuse functions, and with no counterpoise correction. Open shells are unrestricted, and so is a singlet where that lowers it. Each species has the spin that is lowest in ωB97M-V, which is the main method. ωB97M(2) is a double hybrid.", "CCSD(T)": "On restricted Hartree–Fock orbitals, in x2c-TZVPPall, plus MP2's change on going to x2c-QZVPPall with added diffuse functions. Hf to Hg instead have cc-pwCVTZ-PP and cc-pwCVQZ-PP, with core potentials. The valence is correlated, with any shells just under it, and the rest is frozen. It isn't extrapolated to a complete basis.", "thermal_terms": "An ideal gas at 1 bar, of rigid rotors with PBE0-D3(BJ)'s unscaled harmonic vibrations. The entropy of modes under about 100 cm⁻¹ is damped by Grimme's formula. Only one conformer counts, so entropies and free energies of floppy molecules are rough. All the methods share these terms, and the spin–orbit shift.", "charges_and_bond_orders": "Intrinsic charges and spin populations come from the DFT code's own form of intrinsic atomic orbitals, and bond orders are Wiberg–Mayer indices in similar orbitals.", "spin_orbit_coupling": "Only degenerate radicals' first-order lowering is counted, from their PBE0 orbitals, or for a free atom from the DFT code's built-in PBE atom."}, "check_against_measurements": "This reaction counts as unchecked, as the check had too few cases like it. On 36 measured main-group bond enthalpies (nearly all to H, halogens or alkyls, and none of them to Ga or In), ωB97M-V is off by a mean of 10 kJ/mol (3.1%), and passes the marks that were set beforehand.", "check_of_the_search": "Of 139 random reactions that were searched again, with 2.5 times the effort and other random starts, 0 of 263 species and 2 of 32 saddles came out over 4 kJ/mol lower. The largest fall in a barrier was 41 kJ/mol (13%). The reaction enthalpies moved by a mean of 0.1 kJ/mol (0.04%). That leaves out 1 whose repeat hadn't ended.", "products_less_reactants": {"enthalpy_at_298_K_kJ_per_mol": {"ωB97M-V": 346.9, "PBE0-D3(BJ)": 339.1, "r²SCAN-D4": 327.1, "ωB97M(2)": 355.6, "CCSD(T)": 349.4}, "agreement": "The 5 values agree on its sign. They span 29 kJ/mol, or 8% of ωB97M-V's.", "its_parts_kJ_per_mol": {"ωB97M-V electronic energy": 365.4, "spin–orbit shift": 0.0, "PBE0-D3(BJ) zero-point energy": -25.3, "heating to 298 K": 6.8}, "PBE0-D3(BJ)_entropy_at_298_K_J_per_mol_K": 149, "ωB97M-V_Gibbs_energy_at_1_bar_kJ_per_mol": {"298 K": 303, "500 K": 272, "700 K": 242}, "D3(BJ)_dispersion's_part_of_PBE0's_value_kJ_per_mol": 3.8}, "the_broken_bond_in_PBE0-D3(BJ)": {"ligand": "NH2", "distances_Å": {"Ge–N": 1.839}, "bond_order": 0.92, "relaxed_force_constant_N_per_m": 316, "ligand's_intrinsic_charge_e": -0.33, "ligand's_Bader_charge_e": -0.53, "electronic_energy_to_part_the_unrelaxed_fragments_kJ_per_mol": 359, "their_relaxation_afterwards_kJ_per_mol": {"the rest": -1, "the ligand": -2}}, "ceilings_on_the_rate": {"method": "A rough ceiling, as no path was searched: the equilibrium constant, times the rate at which the two products would rejoin if every collision of hard spheres 5 Å across did so, and at most kT/h. A barrier to rejoining, a change of spin or the need to line up makes the real rate lower, perhaps by powers of ten. It's the forward rate alone, in the high-pressure limit, so a small molecule at a reactor's pressure can be far slower, and a surface far faster. The rates aren't checked against measurements, and an error of 10 kJ/mol changes one 8-fold at 300 °C. The methods share their entropies, whose error can be tenfold too, and isn't in the spread.", "200 °C": {"log10_of_the_rate_per_s": {"ωB97M-V": -20.5, "PBE0-D3(BJ)": -19.6, "r²SCAN-D4": -18.3, "ωB97M(2)": -21.4, "CCSD(T)": -20.7}, "spread_across_methods_in_powers_of_ten": 3.2, "in_ωB97M-V": {"set_by": "the products' parting", "ΔH_kJ_per_mol": 347, "log10_of_the_prefactor_of_exp(−ΔH/RT)_per_s": 17.9}}, "300 °C": {"log10_of_the_rate_per_s": {"ωB97M-V": -13.8, "PBE0-D3(BJ)": -13.1, "r²SCAN-D4": -12.0, "ωB97M(2)": -14.6, "CCSD(T)": -14.0}, "spread_across_methods_in_powers_of_ten": 2.6, "in_ωB97M-V": {"set_by": "the products' parting", "ΔH_kJ_per_mol": 347, "log10_of_the_prefactor_of_exp(−ΔH/RT)_per_s": 17.8}}, "400 °C": {"log10_of_the_rate_per_s": {"ωB97M-V": -9.2, "PBE0-D3(BJ)": -8.6, "r²SCAN-D4": -7.6, "ωB97M(2)": -9.8, "CCSD(T)": -9.4}, "spread_across_methods_in_powers_of_ten": 2.2, "in_ωB97M-V": {"set_by": "the products' parting", "ΔH_kJ_per_mol": 346, "log10_of_the_prefactor_of_exp(−ΔH/RT)_per_s": 17.7}}}, "species": [{"species": "GeH3(NH2)", "name": "aminogermane", "formula": "H5GeN", "spin": "singlet", "starts_relaxed": {"by the learned potential": 24, "by DFT, until clearly higher": 3}, "in_PBE0-D3(BJ)": {"bonds_to_the_centre": [{"ligand": "H", "count": 1, "distances_Å": {"Ge–H": 1.538}, "bond_order": 0.91, "relaxed_force_constant_N_per_m": 255, "ligand's_intrinsic_charge_e": -0.13}, {"ligand": "H", "count": 2, "distances_Å": {"Ge–H": 1.526}, "bond_order": 0.96, "relaxed_force_constant_N_per_m": 272, "ligand's_intrinsic_charge_e": -0.1}, {"ligand": "NH2", "count": 1, "distances_Å": {"Ge–N": 1.839}, "bond_order": 0.92, "relaxed_force_constant_N_per_m": 316, "ligand's_intrinsic_charge_e": -0.33}], "angles_degrees": {"H–Ge–H": [109, 111], "H–Ge–N": [107, 114]}, "centre's_charge_e": {"intrinsic": 0.65, "Bader": 1.6}, "dipole_moment_D": 1.08, "highest_filled_level_eV": -7.36, "orbital_gap_eV": 6.99, "zero_point_energy_kJ_per_mol": 128.3, "entropy_at_298_K_J_per_mol_K": 275, "strongest_harmonic_infrared_bands_[cm⁻¹,km/mol]": [[642, 102], [862, 77], [888, 120], [2097, 167], [2164, 211]], "atoms_Å": "Ge 0.000 0.000 0.000; H -0.265 -1.321 -0.742; H -1.312 0.769 0.130; H 0.593 -0.310 1.372; N 1.188 1.117 -0.851; H 0.873 1.419 -1.762; H 2.109 0.715 -0.960"}}, {"species": "GeH3", "name": "germanium trihydride", "formula": "H3Ge", "spin": "doublet", "⟨S²⟩_in_ωB97M-V": 0.751, "starts_relaxed": {"by the learned potential": 16, "by DFT, until clearly higher": 3}, "in_PBE0-D3(BJ)": {"bonds_to_the_centre": [{"ligand": "H", "count": 3, "distances_Å": {"Ge–H": 1.531}, "bond_order": 0.98, "relaxed_force_constant_N_per_m": 261, "ligand's_intrinsic_charge_e": -0.07}], "angles_degrees": {"H–Ge–H": [111]}, "centre's_charge_e": {"intrinsic": 0.21, "Bader": 0.98}, "centre's_intrinsic_spin_population": 0.97, "dipole_moment_D": 0.02, "highest_filled_level_eV": -6.28, "orbital_gap_eV": 3.5, "zero_point_energy_kJ_per_mol": 52.6, "entropy_at_298_K_J_per_mol_K": 230, "strongest_harmonic_infrared_bands_[cm⁻¹,km/mol]": [[697, 41], [858, 100], [2096, 14], [2142, 283]], "atoms_Å": "Ge 0.000 0.000 0.000; H -1.111 -0.764 -0.724; H 1.319 -0.076 -0.774; H -0.406 1.453 0.260"}}, {"species": "NH2", "name": "aminyl radical", "formula": "H2N", "smiles": "[NH2]", "spin": "doublet", "⟨S²⟩_in_ωB97M-V": 0.753}], "run_times": ["search over shapes, conformers and spins, with the learned potential OrbMol-v2, 3 runs (3 to 7 atoms): 13 to 27 s each on 4 vCPUs (AMD EPYC, Intel Xeon).", "PBE0-D3(BJ) relaxations and vibrations, in the DFT code, 3 runs (3 to 7 atoms): 11 to 69 s each on 4 vCPUs (AMD EPYC).", "single points in four functionals, with PBE0's charges and bond orders, in the DFT code, 3 runs (3 to 7 atoms): 13 to 41 s each on 4 vCPUs (AMD EPYC).", "CCSD(T) in a triple-zeta basis, and MP2 in a quadruple-zeta one, in the DFT code (7 atoms): 5 s on 8 vCPUs (AMD EPYC).", "CCSD(T) in a triple-zeta basis, and MP2 in a quadruple-zeta one, in the DFT code, 2 runs (3 to 4 atoms): 5 to 6 s each on 4 vCPUs (AMD EPYC).", "PBE0-D3(BJ) single points of the two unrelaxed fragments, in the DFT code (4 atoms): 7 s on 4 vCPUs (AMD EPYC)."]}